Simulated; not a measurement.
{"formula": "Tl3AsS3", "space_group": "R3m", "property": "Raman spectrum", "method": {"name": "harmonic modes at Γ, from force constants by displacements in r²SCAN+rVV10, and Born charges and Raman tensors by perturbation theory in r²SCAN, with Placzek's formula for a powder's areas at 532 nm and 300 K, off resonance", "program": "The DFT code, with our own scripts for the modes, their symmetries and their areas", "known_error": "In our tests on 40 insulators, half of 110 measured Raman lines were met within 1.4%, and nine in ten within 7%; the line of largest area was the one that is measured strongest in 8 of 10 crystals (whose spectra we took from memory), and no efficiency was set against a measured one."}, "notes": ["Strongest means of largest area. Widths aren't calculated, and a narrow line may stand taller.", "Only a few kinds of bond are examined in naming a mode's motion, so it may also stretch others.", "Polar modes are given at their transverse frequencies, with only the Raman area that is scattered within about 15 cm⁻¹ of those. Their longitudinal and oblique waves scatter at other frequencies, and are left out of the lines, the total and the shares.", "The vibrations are calculated without spin–orbit coupling, which can shift them with such heavy atoms.", "The remaining notes are on the crystal's structure and ground state.", "Without spin–orbit coupling, a narrow gap in r²SCAN+rVV10 of a compound of Sb, Te, Hg or Tl can be too wide as well as too narrow."], "caution": "Some of these results are doubtful; see the notes after them.", "structure": {"cell": {"a": 9.561, "c": 7.005}, "sites": [["Tl", "9b", 0.1289, 0.8711, 0], ["As", "3a", 0, 0, 0.575], ["S", "9b", 0.1227, 0.8773, 0.4344]], "relaxed_in": "r²SCAN+rVV10", "starting_structure": "a measured one from the Crystallography Open Database"}, "values": {"lines_allowed_by_symmetry": 10, "strongest_line_cm-1": 355, "strongest_line_percent_of_area": 28, "strongest_line_efficiency_1e-9_per_cm_per_sr": 3600, "total_efficiency_1e-9_per_cm_per_sr": 13000, "lines": [{"frequency_cm-1": 29, "symmetry": "E", "area_percent_of_strongest": null, "kinetic_energy_and_motion": "Tl 85%"}, {"frequency_cm-1": 45, "symmetry": "E", "area_percent_of_strongest": null, "kinetic_energy_and_motion": "Tl 88%"}, {"frequency_cm-1": 52, "symmetry": "A1", "area_percent_of_strongest": 47, "kinetic_energy_and_motion": "Tl 86%"}, {"frequency_cm-1": 74, "symmetry": "E", "area_percent_of_strongest": 51, "kinetic_energy_and_motion": "As 40%, S 31%, Tl 30%; shifts AsS₃ groups"}, {"frequency_cm-1": 92, "symmetry": "A1", "area_percent_of_strongest": 30, "kinetic_energy_and_motion": "As 36%, Tl 35%, S 29%; shifts AsS₃ groups"}, {"frequency_cm-1": 110, "symmetry": "E", "area_percent_of_strongest": 85, "kinetic_energy_and_motion": "S 79%, Tl 18%; turns AsS₃ groups"}, {"frequency_cm-1": 196, "symmetry": "E", "area_percent_of_strongest": 23, "kinetic_energy_and_motion": "S 88%; bends AsS₃ groups"}, {"frequency_cm-1": 214, "symmetry": "A1", "area_percent_of_strongest": 13, "kinetic_energy_and_motion": "S 73%, As 26%; bends AsS₃ groups"}, {"frequency_cm-1": 321, "symmetry": "E", "area_percent_of_strongest": 6, "kinetic_energy_and_motion": "S 69%, As 31%; stretches As–S antisymmetrically"}, {"frequency_cm-1": 355, "symmetry": "A1", "area_percent_of_strongest": 100, "kinetic_energy_and_motion": "S 79%, As 21%; stretches As–S symmetrically"}], "optical_modes_by_where_symmetry_allows_them": {"Raman and infrared": "4A1 + 6E", "neither Raman nor infrared": "2A2"}, "mean_electronic_permittivity": 8.96}, "ground_state": {"method": "r²SCAN+rVV10", "program": "dft", "energy_above_hull_meV_per_atom": 0, "magnetic_order": "none"}, "notes_on_the_results": {"notes": ["Its lines under 50 cm⁻¹ aren't counted among the strongest, in the shares or in the efficiencies. They lie close to the laser's own line, and their areas go nearly as the inverse square of an unsure frequency. As calculated, and in percent of the strongest line above 50 cm⁻¹, those areas are 274 at 29 and 22 at 45 cm⁻¹.", "The line at 110 cm⁻¹ is 85% as strong as the strongest, so a small error could make them change places.", "In the vibration at 355 cm⁻¹, with the largest move of an atom taken as 0.1 Å, the first-order changes of length include +0.13 Å for As–S (2.26 Å long).", "With a least direct gap of only 1.15 eV in r²SCAN+rVV10, the Raman strengths are rough, and in our test a gap of 1.2 eV gave ZnO the wrong strongest line. They grow fast as a gap narrows, so any error in the gap shows in them, and a laser of 2.33 eV that is near the real gap, or above it, gives other strengths, by resonance.", "A separate calculation of its harmonic spectrum, by frozen waves, found no imaginary mode at its own wavevectors."]}, "run_times": {"this_property": ["r²SCAN+rVV10 finite-difference Γ-point phonons with their ground state (7 atoms, 180 k-points): 48 s on 16 vCPUs (AMD EPYC).", "r²SCAN DFPT permittivity and Born charges with their ground state (7 atoms, 180 k-points, further k-points of its own for the field's response): 19 s on 16 vCPUs (AMD EPYC).", "r²SCAN DFPT Raman tensors and χ⁽²⁾ with their ground state (7 atoms, 4×4×4 k-mesh, 7×7×7 k-mesh for the density and further k-points of its own for the field's response): 2.5 min on 16 vCPUs (AMD EPYC).", "Together these used 59 vCPU-minutes."]}}